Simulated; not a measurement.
{"material": "rutile TiO₂ with 1 Sc for Ti and 1 interstitial H in 16 formula units, in the lowest arrangement found, stress-free", "wanted": "its permittivity, soft modes and gap, as a capacitor's dielectric", "series": ["rutile TiO₂ with 1 M for Ti and 1 interstitial H in 16 formula units, in the lowest arrangement found, stress-free: M changes", "rutile TiO₂ with n times 1 Sc for Ti and 1 interstitial H, in the lowest arrangement found, stress-free: the share changes", "rutile TiO₂ with 1 Sc for Ti in 16 formula units, made neutral, in the lowest arrangement found, stress-free: what makes it neutral changes"], "method": "Plane-wave PAW DFT in VASP 6.6.1 (a patched build, r10), at 0 K and without spin, in a neutral periodic cell, Ti₁₅ScHO₃₂. It has a cutoff of 600 eV, mostly the GW potentials, a correction for Pulay stress, and 8 k-points, moved a quarter of a step off Γ. The learned potential PET-MAD relaxed all 10 distinct arrangements of the added and missing atoms. It then searched for distortions from 214 shaken starts, and PBEsol relaxed its lowest 6 minima and went on from the lowest. The arrangements had two searches, of which the second and longer favoured symmetric ones, and replaced the first only if PBEsol put it 3 meV per formula unit lower. Each functional relaxed the atoms and the lattice itself, and went on downhill wherever a vibration at Γ was unstable, alone or with a strain, whose stiffness was taken from the learned potential. So only distortions with this cell's period were tried. Force constants are by central differences: along all 144 directions in PBEsol, and along the soft and polar ones (21 in r²SCAN+rVV10 and 25 in the LDA) in the others, with PBEsol's between the rest. Optical permittivities and Born charges are by perturbation theory, which VASP doesn't have for meta-GGAs. So each permittivity that is labelled r²SCAN+rVV10 has that functional's structure and forces, but PBEsol's optical part and Born charges on that structure. For fields of 1 MV/cm, the atoms are relaxed at fixed strain under the field's forces on their zero-field Born charges, with the symmetry that the field leaves. Gaps are on a finer mesh through Γ. A hybrid's is for the r²SCAN+rVV10 structure, as PBEsol's gap there plus the hybrid's change from it on a coarse mesh. The dielectric-dependent hybrid is PBE0 with its share of exact exchange set to 1 over PBEsol's mean optical permittivity there.", "definitions": "Permittivities are relative and at fixed strain, for one domain with classical ions at 0 K, and have no part from moving walls, hopping defects or carriers. a, b and c are the conventional axes of the ideal rutile structure, as this cell deforms them. Where it shears them, values along a, b and c are along the three perpendicular directions that lie nearest to them. A mean is a third of the trace. A numerical range is for every force constant being 0.1 eV/Å² stiffer or softer, and a permittivity is given as over a value where a direction that carries a dipole is too flat to resolve. The permittivity between two fields is the change in electric displacement over the change in field, each applied to the relaxed cell. An axis's soft mode is the lowest transverse vibration that gives at least a tenth of the ions' permittivity along it, or else the one that gives most. Where several give about a tenth, a slight change in the forces can change which that is. A negative frequency is an imaginary one. A polar distortion is one that allows a polarisation which the ions on their ideal sites wouldn't, and may be only a dopant's off-centring. Shifts are from the nearest ideal sites, less the anions' mean shift. Their polarisation has no part from the electrons, and includes that of the atoms that move around a dopant or vacancy, which isn't ferroelectricity. Space groups hold within 0.012 Å, and coordinations are Hoppe's effective ones. A cell's framework is the bonds of the cations on Ti's sites, up to 1.3 times each one's mean length. The cell counts as its phase while it keeps most of the ideal framework's bonds, gains few others, and keeps roughly its shape, so it may be tilted, distorted, or rebuilt around a dopant.", "known_errors": ["Against measurements, where the first method is judged by marks that were set beforehand. In these checks alone, a cell with any polar distortion counts as having a 1/ε of 0, since none of the measured crystals is ferroelectric.", "1/ε of rutile, anatase, SnO₂ and GeO₂ at room temperature, in r²SCAN+rVV10, PBEsol and the LDA: 7 values are off by a mean 27%, 31% and 21%, or with signs −23%, −31% and −19% (mark 20%). That misses.", "1/ε of rutile, titanates and BaZrO₃ under 50 K, in r²SCAN+rVV10, PBEsol and the LDA: 6 values are off by a mean 32%, 49% and 31%, or with signs −27%, −49% and −2.7% (mark 20%). That misses.", "1/ε between undoped oxides or their axes, in r²SCAN+rVV10, PBEsol and the LDA: 20 changes are off by 23%, 24% and 26% of their mean size (mark 50%); the sign is right in 20, 20 and 20 of 20 (mark 80%). That passes. Scored again afterwards, with each polar cell's own permittivity: 20 changes are off by 24%, 26% and 26% of their mean size; the sign is right in 20, 19 and 20 of 20.", "1/ε with doping or alloying, in rutile, perovskites and MgO, where Al in rutile has only a sign, in r²SCAN+rVV10, PBEsol and the LDA: 7 changes are off by 132%, 122% and 136% of their mean size (mark 50%); the sign is right in 8, 5 and 7 of 10 (mark 80%). That misses. Scored again afterwards, with each polar cell's own permittivity: 7 changes are off by 62%, 72% and 63% of their mean size; the sign is right in 8, 6 and 7 of 10.", "SrTiO₃'s permittivity between ±1 MV/cm at room temperature, from a fit that is probably extrapolated, and which of two directions in rutile a field lowers more, in r²SCAN+rVV10, PBEsol and the LDA: 1 value is off by 39%, 54% and 17%, or with signs 39%, 54% and 17% (mark 30%); the sign is right in 1, 1 and 1 of 1 (mark 100%). That misses.", "Undoped oxides' soft modes at room temperature, in r²SCAN+rVV10, PBEsol and the LDA: 11 values are off by a mean 17%, 27% and 15%, or with signs −14%, −27% and −9% (mark 15%). That misses.", "Undoped oxides' lattice constants at room temperature, in r²SCAN+rVV10, PBEsol and the LDA: 12 values are off by a mean 0.2%, 0.3% and 1.2%, or with signs −0.2%, −0.3% and −1.2% (mark 0.5%). That passes.", "Undoped oxides' optical permittivity, which for the first method is PBEsol's on its structure, in r²SCAN+rVV10, PBEsol and the LDA: 7 values are off by a mean 15%, 16% and 15%, or with signs 15%, 16% and 15% (mark 10%). That misses.", "Undoped oxides' gaps, mostly optical ones, in HSE06, the dielectric-dependent hybrid, r²SCAN+rVV10, PBEsol and the LDA: 18 values are off by a mean 8%, 6%, 29%, 42% and 40%, or with signs −2.6%, 3.0%, −29%, −42% and −40% (mark 10%); 11 changes are off by 38%, 20%, 38%, 48% and 43% of their mean size (mark 50%); the sign is right in 10, 11, 10, 9 and 10 of 11 (mark 80%). That passes.", "Undoped rutile TiO₂ is much too soft here. Its permittivity in r²SCAN+rVV10 is about 270 along a and 440 along c, against a measured 90 and 167 at room temperature, and 115 and 251 at 4 K (Samara and Peercy). So it probably turns polar too readily with strain or dopants. In PBEsol even the stress-free crystal distorts, by its vibration at (½, ½, ¼), which the real one doesn't.", "A ferroelectric cell's permittivity is that of one frozen domain. So a dopant or strain that makes it more polar can lower it here, and yet raise it at room temperature, by bringing the Curie point nearer. No such permittivity has a check against measurements.", "A finer k-mesh moved a soft mode's force constant by up to 0.1 eV/Å² in rutile, anatase and SrTiO₃, which is about 3% of a permittivity of 100, and 30% of one of 1,000. Equivalent axes can differ by as much. Four cases were repeated whole on finer meshes, which moved their gaps by under 1%.", "In the first 63 repeats in Quantum ESPRESSO, with other potentials, PBEsol's 1/ε differed by a median 3%. Soft crystals differed more: KTaO₃'s permittivity was about 330 here and 2,500 there, and BaO's 109 and 75.", "A doped cell is one arrangement, and not an average over them. So the arrangement, and the cell's shape, can decide the sign of a change, and of a trend with the share.", "The learned potential slightly favours polar forms. Of the first 135 cells that were searched again from another seed, two ended lower, by 1 and 4 meV per formula unit. "], "doubts": ["Some of these results are doubtful; see the notes after them."], "static_permittivity_along_a_b_c": {"r²SCAN+rVV10": [143, 164, 319], "PBEsol": [148, 183, 298], "LDA": [115, 140, 259]}, "mean_static_permittivity": {"r²SCAN+rVV10": 208, "PBEsol": 210, "LDA": 171}, "principal_static_permittivities": {"r²SCAN+rVV10": [141, 164, 320], "PBEsol": [144, 186, 300], "LDA": [113, 141, 259]}, "optical_permittivity_along_a_b_c": {"PBEsol on the r²SCAN+rVV10 structure": [6.91, 6.96, 8.21], "PBEsol": [6.85, 6.9, 8.14], "LDA": [6.99, 7.07, 8.28]}, "along c (the most polarisable axis in PBEsol)": {"static_permittivity's_numerical_range": {"r²SCAN+rVV10": [287, 363], "PBEsol": [275, 328], "LDA": [241, 280]}, "permittivity_between_fields_of_±1_MV_per_cm": {"r²SCAN+rVV10": 240, "PBEsol": 310, "LDA": 211}, "polarisation_gained_in_each_field_uC_per_cm2": {"r²SCAN+rVV10": [16.99, 25.4], "PBEsol": [17.49, 37.27], "LDA": [16.51, 20.72]}, "energy_stored_in_each_field_J_per_cm3": {"r²SCAN+rVV10": [7.48, 10.39], "PBEsol": [7.58, 13.71], "LDA": [7.52, 9.49]}}, "soft_mode_along_a_b_c_per_cm": {"r²SCAN+rVV10": [64, 64, 54], "PBEsol": [62, 75, 72], "LDA": [127, 127, 69]}, "its_share_of_the_ions'_permittivity": {"r²SCAN+rVV10": [0.14, 0.11, 0.3], "PBEsol": [0.11, 0.14, 0.2], "LDA": [0.11, 0.3, 0.21]}, "the_cell's_lowest_and_highest_optical_vibration_per_cm": {"PBEsol": [62, 3248]}, "gap_eV": {"r²SCAN+rVV10": 2.28, "PBEsol": 1.95, "LDA": 1.94, "HSE06": 3.47, "dielectric-dependent hybrid": 3.16}, "dielectric-dependent_hybrid's_share_of_exact_exchange": 0.136, "space_group": {"r²SCAN+rVV10": "P1, whose arrangement is itself polar", "PBEsol": "P1, whose arrangement is itself polar", "LDA": "P1, whose arrangement is itself polar"}, "a_b_c_A": {"r²SCAN+rVV10": [4.57, 4.643, 2.97], "PBEsol": [4.576, 4.652, 2.96], "LDA": [4.519, 4.618, 2.938]}, "angles_deg": {"r²SCAN+rVV10": [90.0, 90.0, 90.6], "PBEsol": [90.0, 90.0, 90.7], "LDA": [90.0, 90.0, 90.6]}, "volume_per_formula_unit_A3": {"r²SCAN+rVV10": 31.5, "PBEsol": 31.5, "LDA": 30.65}, "mean_polar_shift_of_Ti_along_a_b_c_A": {"r²SCAN+rVV10": [-0.018, 0.009, 0.019], "PBEsol": [-0.019, 0.01, 0.034], "LDA": [-0.015, 0.006, 0.012]}, "polarisation_of_the_ions'_shifts_by_formal_charges_uC_per_cm2": {"r²SCAN+rVV10": 5.3, "PBEsol": 7.8, "LDA": 3.8}, "what_explains_them_in_r²SCAN+rVV10": {"by_element": {"Ti": {"mean_bond_A": 1.951, "shortest_bond_A": 1.844, "coordination": 5.8, "largest_shift_A": 0.21, "mean_PBEsol_born_charge_along_a_b_c_e": [5.98, 6.09, 7.37]}, "Sc": {"mean_bond_A": 2.076, "shortest_bond_A": 2.065, "coordination": 6.0, "largest_shift_A": 0.01, "mean_PBEsol_born_charge_along_a_b_c_e": [4.49, 4.62, 4.97]}, "O": {"largest_shift_A": 0.21, "mean_PBEsol_born_charge_along_a_b_c_e": [-2.97, -3.02, -3.62]}, "H": {"mean_bond_A": 0.98, "shortest_bond_A": 0.98, "coordination": 1.0, "largest_shift_A": 0.21, "mean_PBEsol_born_charge_along_a_b_c_e": [0.78, 0.56, 0.46]}}, "framework's_bonds": {"ideal": 96, "lost": 0, "new": 0}, "valence_edge": {"over_the_mean_potential_at_the_oxygen_cores_eV": 122.7, "elements'_shares": {"O": 0.97}}, "conduction_edge": {"over_the_mean_potential_at_the_oxygen_cores_eV": 124.98, "elements'_shares": {"Ti": 0.95, "O": 0.05}}}, "changes": {"from": "rutile TiO₂, stress-free", "1000 over the mean static permittivity": {"r²SCAN+rVV10": 1.7, "PBEsol": 2.7, "LDA": 1.7, "methods_agree_on_the_sign": "yes"}, "the permittivity between fields of ±1 MV/cm along the most polarisable axis": {"r²SCAN+rVV10": -64.0, "PBEsol": -105.0, "LDA": -61.0, "methods_agree_on_the_sign": "yes"}, "the gap, in eV": {"r²SCAN+rVV10": 0.07, "PBEsol": 0.08, "LDA": 0.1, "HSE06": 0.07, "dielectric-dependent hybrid": 0.16, "methods_agree_on_the_sign": "yes"}}, "r²SCAN+rVV10_structure": {"cell_A": [[4.543, 4.618, 5.939], [4.544, 4.617, -5.939], [-4.595, 4.669, -5.939]], "fractional_positions": {"Ti": "0.1302 0.3753 0.0106; 0.0027 0.9967 0.9998; 0.3700 0.1196 0.0006; 0.1281 0.8702 0.5010; 0.0018 0.4903 0.5205; 0.3837 0.6229 0.5124; 0.2663 0.2356 0.5214; 0.5004 0.0097 0.4900; 0.8787 0.1240 0.4963; 0.2489 0.7500 0.9958; 0.6351 0.8704 0.0101; 0.4983 0.4944 0.0024; 0.8523 0.6303 0.9728; 0.7537 0.2398 0.0041; 0.7451 0.7546 0.4905", "Sc": "0.6244 0.3753 0.4994", "O": "0.0965 0.1042 0.4923; 0.2199 0.2726 0.6984; 0.4742 0.0254 0.6957; 0.0372 0.4934 0.2965; 0.0892 0.6017 0.9892; 0.2821 0.2286 0.3060; 0.1553 0.1482 0.0081; 0.3412 0.3507 0.9924; 0.5944 0.0976 0.9968; 0.0286 0.9769 0.8036; 0.2764 0.7275 0.8004; 0.1531 0.6498 0.5069; 0.3433 0.8539 0.4933; 0.5306 0.4750 0.8060; 0.2133 0.7695 0.1942; 0.3922 0.4051 0.5078; 0.5882 0.6152 0.4919; 0.7851 0.2194 0.8163; 0.4615 0.5300 0.1824; 0.6604 0.1378 0.5035; 0.8584 0.3482 0.4895; 0.7174 0.2755 0.1941; 0.9700 0.0223 0.1983; 0.7161 0.7763 0.6905; 0.9650 0.5243 0.6954; 0.5275 0.9778 0.3003; 0.4031 0.9001 0.0036; 0.7789 0.7229 0.3057; 0.6525 0.6506 0.0034; 0.8420 0.8491 0.9927; 0.9051 0.3983 0.0080; 0.9040 0.8995 0.5031", "H": "0.1038 0.5773 0.2777"}}, "notes_on_the_results": {"doubts": ["The functionals differ more than twofold on the polarisation of its ions' shifts, so their static permittivities are for different states.", "In PBEsol a field of 1 MV/cm seems to switch the cell to another polarisation or form, which may even lie slightly lower, so the permittivity between the fields includes that jump, and may not be reversible.", "In r²SCAN+rVV10, PBEsol and the LDA the cell is polar, so its permittivity may be a frozen ferroelectric's, and far from that at room temperature."]}, "run_times": ["a search with the learned potential PET-MAD, 2 runs (49 atoms): 269 to 342 s each on 16 vCPUs (AMD EPYC).", "a search with the learned potential PET-MAD, 2 runs (49 atoms): 246 to 449 s each on 32 vCPUs (AMD EPYC, Intel Xeon).", "PBEsol relaxation in VASP, 16 runs (49 atoms): 254 to 1,290 s each on 32 vCPUs (AMD EPYC, Intel Xeon).", "PBEsol forces on displaced atoms in VASP, 32 runs (49 atoms): 1,162 to 3,842 s each on 32 vCPUs (AMD EPYC, Intel Xeon).", "r²SCAN+rVV10 relaxation in VASP, 4 runs (49 atoms): 1,006 to 1,996 s each on 32 vCPUs (AMD EPYC, Intel Xeon).", "PBEsol permittivity and Born charges by perturbation theory in VASP, 3 runs (49 atoms): 1,402 to 3,935 s each on 32 vCPUs (AMD EPYC, Intel Xeon).", "r²SCAN+rVV10 forces on displaced atoms in VASP, 18 runs (49 atoms): 751 to 1,780 s each on 32 vCPUs (AMD EPYC, Intel Xeon).", "r²SCAN+rVV10 relaxation under constant forces in VASP, 6 runs (49 atoms): 1,038 to 3,595 s each on 32 vCPUs (AMD EPYC, Intel Xeon).", "r²SCAN+rVV10 levels on a fine mesh in VASP (49 atoms): 1,258 s on 32 vCPUs (Intel Xeon).", "PBEsol relaxation under constant forces in VASP, 3 runs (49 atoms): 1,043 to 1,314 s each on 32 vCPUs (AMD EPYC, Intel Xeon).", "PBEsol levels on a fine mesh in VASP, 3 runs (49 atoms): 553 to 1,193 s each on 32 vCPUs (AMD EPYC, Intel Xeon).", "LDA relaxation in VASP, 2 runs (49 atoms): 486 to 1,065 s each on 32 vCPUs (AMD EPYC).", "LDA forces on displaced atoms in VASP, 9 runs (49 atoms): 221 to 2,010 s each on 32 vCPUs (AMD EPYC, Intel Xeon).", "LDA permittivity and Born charges by perturbation theory in VASP (49 atoms): 3,615 s on 32 vCPUs (AMD EPYC).", "LDA relaxation under constant forces in VASP, 2 runs (49 atoms): 900 to 1,249 s each on 32 vCPUs (AMD EPYC).", "LDA levels on a fine mesh in VASP (49 atoms): 893 s on 32 vCPUs (AMD EPYC).", "HSE06 single point in VASP, 2 runs (49 atoms): 1,743 to 2,201 s each on 32 vCPUs (AMD EPYC).", "dielectric-dependent hybrid single point in VASP (49 atoms): 1,437 s on 32 vCPUs (AMD EPYC)."]}